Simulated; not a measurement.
{"material": "amorphous Y₂O₃", "defect": "interstitial O", "method": "These results are calculated by density functional theory, in the hybrid HSE06 unless a key names another functional. The film is modelled by 6 periodic cells, with no surface, which were chosen from 12 for a low energy and a wide gap. First the learned potential PET-MAD-S 1.6 quenched them from the melt at about 600 K/ps, with springs to keep hot anions from pairing. r²SCAN then aged each by keeping whichever of over 100 local disturbances lowered it, and r²SCAN+rVV10 relaxed it to zero stress. Plain r²SCAN then relaxed its atoms once more. Each site is a random hollow of a cell. The film only relaxes about the defect, and isn't melted or annealed with it. The search can move the defect by a bond or more, and to another place at each charge. Our plane-wave PAW DFT code relaxed each charge at fixed volume and spin, first in r²SCAN (500 eV) from distorted starts and from the neighbouring charges' structures, and then in HSE06 (450 eV) from the best of those, at the k-point (¼, ¼, ¼), with Γ too for the band edges. Spin–orbit coupling and zero-point motion are left out. Charged cells have Kumagai and Oba's correction, and vertical levels that of Gake et al., both in our own code, with the film's dielectric constants from perturbation theory in r²SCAN, at Γ in one to three of its cells.", "known_error": "In our tests, mostly on vacancies, H and main-group guests in oxides and nitrides, a site's thermodynamic level in HSE06 moved by 0.05 eV in VASP at the same structures (root mean square), by 0.2 in a cell four times as large, and by 0.2 with 60% more starts, which moved a mean of six sites by 0.1. Most hardly moved, and a few by 1 eV or more. Those starts moved HSE06's vertical levels by 0.4 eV, and formation energies in both HSE06 and r²SCAN by 0.2, apart from two sites in Si₃N₄. Where we compared them, HSE06's gaps of such cells lay from about 1.5 eV under measured ones (SiO₂ and AlN) to about 1 over (Nb₂O₅), so whether a level near an edge is in a real film's gap isn't settled.", "check_against_measurements": "In HSE06, eleven vertical levels in amorphous oxides were 0.9 eV from measured absorption, photoemission and detrapping energies (root mean square), which misses our bar of 0.6, though an absorption also has the attraction that these leave out. The error in a change was 1.2 eV, against 2.1 for predicting none. HSE06's thermodynamic levels in two silicate glasses failed against redox potentials in melts: under 80% of pairs were in order, and changes were worse than predicting none. A melt compensates each charge and these cells don't, and the errors follow the defect's charge, by about 1 eV for each unit.", "definitions": "A level is the Fermi level at which two relaxed charges are equal in energy, whatever barrier lies between them. A vertical level keeps the atoms of its first charge, and has no attraction between electron and hole. Each method's edges are its own highest filled and lowest empty levels of the same cell with nothing added. They can be tail states, and they and the film's own traps can lie on the miscoordinated atoms that a fast quench leaves. U is the level at which a charge gains an electron less that at which it loses one. It is given only at sites where every carrier is on or beside the defect, so its mean needn't be the difference of the mean levels. A carrier counts as spread if under about half of it lies in a sphere of 15 atoms' volume. So small a cell can't hold a shallow, hydrogen-like state. A state with no unpaired electron is spin-restricted. Each method has its own state of each charge, which is the lowest that it found, except that one with a spread carrier has to be 0.7 eV lower to count, and one with a carrier trapped elsewhere 0.5 eV. Charges that weren't tried can be lower, as the film itself can trap further carriers. A bond is any contact within 0.45 Å of the covalent radii's sum that no third atom bridges at over 80°. Formation energies have the Fermi level at the method's own valence edge, and exchange atoms with O₂ molecules. They leave out what the glass itself gained, where undoing the defect shows a gain. An atom's spin or share is that in its Voronoi cell.", "charges_tried": ["+1", "0", "−1", "−2"], "site": "5 of 6", "place_angstrom": [6.79, 5.39, 8.71], "the_host_cells_atoms_by_number_of_bonds_in_r2scan": {"O": {"3": 5, "4": 52, "5": 5, "6": 1}, "Y": {"5": 7, "6": 26, "7": 9}}, "structure_before_relaxing_made_from_the_r2scan_host": {"lattice_angstrom": [[11.606, -0.071, -0.115], [-0.07, 11.748, 0.019], [-0.113, 0.019, 11.492]], "positions_angstrom": {"O1": [10.02, 11.46, 0.29], "O2": [5.83, 6.68, 4.53], "O3": [5.12, 6.99, 0.14], "O4": [5.86, 2.16, 5.34], "O5": [7.75, 8.79, 0.05], "O6": [5.95, 8.96, 6.65], "O7": [10.16, 11.5, 8.87], "O8": [7.33, 9.49, 8.81], "O9": [3.07, 3.75, 8.38], "O10": [5.1, 6.6, 9.06], "O11": [9.35, 2.87, 2.49], "O12": [8.07, 8.99, 4.51], "O13": [7.64, 5.45, 11.16], "O14": [9.3, 3.18, 8.11], "O15": [1.24, 4.76, 2.59], "O16": [7.51, 0.63, 9.1], "O17": [7.93, 6.79, 2.24], "O18": [1.16, 11.25, 11.47], "O19": [6.03, 9.17, 2.44], "O20": [0.23, 3.73, 6.17], "O21": [3.71, 4.1, 11.32], "O22": [0.75, 6.33, 7.71], "O23": [4.55, 1.02, 8.85], "O24": [3.56, 6.6, 2.32], "O25": [1.36, 7.39, 4.32], "O26": [1.28, 2.33, 0.4], "O27": [5.48, 4.69, 6.63], "O28": [10.47, 6.17, 4.54], "O29": [8.05, 6.95, 6.63], "O30": [3.5, 7.1, 6.79], "O31": [1.9, 6.81, 10.3], "O32": [2.93, 2.12, 5.91], "O33": [4.46, 9.83, 8.83], "O34": [0.55, 2.98, 9.22], "O35": [1.55, 0.53, 8.9], "O36": [5.76, 4.65, 2.21], "O37": [11.71, 2.28, 3.41], "O38": [7.71, 11.38, 6.36], "O39": [3.32, 11.13, 2.91], "O40": [9.93, 2.49, 11.21], "O41": [8.01, 4.54, 4.17], "O42": [1.34, 8.44, 1.75], "O43": [7.36, 2.76, 0.34], "O44": [10.38, 8.77, 10.64], "O45": [3.64, 4.59, 4.29], "O46": [10.52, 8.72, 7.36], "O47": [6.99, 11.58, 0.38], "O48": [9.33, 1.84, 5.33], "O49": [1.23, 9.65, 5.9], "O50": [4.47, 11.13, 6.07], "O51": [4.02, 9.57, 11.51], "O52": [10.23, 5.37, 1.35], "O53": [5.89, 11.7, 3.49], "O54": [3.1, 2.28, 2.96], "O55": [11.45, 0.51, 6.31], "O56": [3.75, 8.88, 4.64], "O57": [10.14, 8.36, 1.98], "O58": [1.7, 9.36, 8.74], "O59": [6.21, 3.4, 9.33], "O60": [-1.37, 5.92, 9.82], "O61": [0.49, 11.15, 2.89], "O62": [3.98, 0.79, 0.1], "O63": [8.89, 11.62, 3.09], "Y64": [11.05, 4.48, 8.16], "Y65": [1.29, 2.04, 7.31], "Y66": [5.9, 6.76, 6.98], "Y67": [10.87, 0.44, 4.15], "Y68": [3.0, 7.7, 0.5], "Y69": [3.5, 4.34, 1.99], "Y70": [5.75, 9.66, 4.62], "Y71": [9.14, 1.1, 7.5], "Y72": [5.92, 11.11, 7.82], "Y73": [2.93, 10.94, 10.0], "Y74": [8.73, 1.19, 1.16], "Y75": [2.66, 2.59, 10.25], "Y76": [5.09, 10.95, 1.5], "Y77": [8.31, 9.07, 6.86], "Y78": [11.31, 3.44, 1.38], "Y79": [1.81, 3.44, 4.46], "Y80": [5.71, 8.55, 10.22], "Y81": [5.97, 1.46, 10.52], "Y82": [1.9, 9.57, 3.72], "Y83": [8.55, 10.51, 10.28], "Y84": [10.03, 3.69, 4.56], "Y85": [9.22, 7.06, 0.11], "Y86": [4.16, 0.9, 4.5], "Y87": [3.44, 6.72, 4.57], "Y88": [11.41, 0.99, 10.36], "Y89": [11.44, 9.84, 0.88], "Y90": [5.53, 5.09, 10.64], "Y91": [0.03, 6.72, 2.7], "Y92": [8.31, 6.74, 4.47], "Y93": [8.25, 9.46, 2.32], "Y94": [2.88, 5.96, 8.52], "Y95": [5.84, 4.29, 4.56], "Y96": [0.21, 10.6, 7.73], "Y97": [4.86, 2.85, 7.46], "Y98": [8.44, 3.7, 10.05], "Y99": [0.1, 7.53, 6.05], "Y100": [5.78, 7.0, 2.2], "Y101": [7.98, 4.49, 1.81], "Y102": [2.11, 0.73, 1.7], "Y103": [7.55, 0.89, 4.58], "Y104": [3.33, 9.3, 6.91], "Y105": [0.04, 7.68, 9.42], "O106": [6.79, 5.39, 8.71]}}, "gap_in_hse06_ev": 5.01, "gap_in_r2scan_ev": 3.98, "levels": [{"charges": "+1/0", "above_valence_edge_in_hse06_ev": 0.88, "below_conduction_edge_in_hse06_ev": 4.13, "above_valence_edge_in_r2scan_ev": 0.07}, {"charges": "0/−1", "above_valence_edge_in_hse06_ev": 1.85, "below_conduction_edge_in_hse06_ev": 3.16, "above_valence_edge_in_r2scan_ev": 0.84}, {"charges": "−1/−2", "above_valence_edge_in_hse06_ev": 1.58, "below_conduction_edge_in_hse06_ev": 3.43, "above_valence_edge_in_r2scan_ev": 0.85}, {"charges": "0/−2", "above_valence_edge_in_hse06_ev": 1.72, "below_conduction_edge_in_hse06_ev": 3.29, "above_valence_edge_in_r2scan_ev": 0.84}], "vertical_levels": [{"from_charge": "+1", "to_charge": "0", "above_valence_edge_in_hse06_ev": 2.8, "below_conduction_edge_in_hse06_ev": 2.21}, {"from_charge": "−1", "to_charge": "−2", "above_valence_edge_in_hse06_ev": 3.51, "below_conduction_edge_in_hse06_ev": 1.5}, {"from_charge": "−2", "to_charge": "−1", "above_valence_edge_in_hse06_ev": 0.07, "below_conduction_edge_in_hse06_ev": 4.94}], "u_by_charge_in_hse06_ev": {"0": 0.97, "−1": -0.27}, "states_in_hse06": [{"charge": "+1", "unpaired_electrons": 1, "carriers": "on or beside the defect", "lowest_of_the_charges_tried_at_fermi_levels": "below 0.88 eV", "formation_energy_in_hse06_ev": -0.81, "formation_energy_in_r2scan_ev": -0.06, "correction_included_in_hse06_ev": 0.16, "bonds_of_the_added_O": "O at 1.33, Y at 2.36, Y at 2.62 Å", "O_atoms_that_moved_over_1.2_angstrom_and_may_have_moved_the_defect": 1, "new_bonds_between_anions": ["O60–O106 at 1.33 Å"], "atoms_with_most_spin": [{"atom": "O106", "spin": 0.54}, {"atom": "O60", "spin": 0.41, "from_the_added_atom_angstrom": 1.3, "bonds": "O at 1.33, Y at 2.59, Y at 2.65 Å"}], "other_minima": [{"uncorrected_energy_over_this_in_hse06_ev": 0.2, "unpaired_electrons": 1}], "unpaired_electrons_tried_in_either_method": [1, 3], "starts": {"HSE06": 2, "r²SCAN": 24}, "largest_force_ev_per_angstrom": 0.026, "relaxed_positions_of_atoms_that_moved_over_0.15_angstrom": {"O9": [3.91, 4.12, 8.84], "O10": [5.13, 6.73, 8.99], "O14": [9.85, 2.88, 8.4], "O21": [4.12, 3.69, 11.47], "O22": [0.69, 6.48, 7.68], "O23": [4.43, 1.2, 8.98], "O26": [1.31, 2.33, 0.25], "O27": [5.77, 4.69, 6.65], "O34": [1.29, 3.67, 8.75], "O35": [1.46, 0.72, 8.96], "O44": [10.49, 8.57, 10.73], "O59": [6.53, 3.29, 9.28], "O62": [3.99, 0.65, 0.17], "Y64": [11.18, 4.52, 7.83], "Y69": [3.65, 4.29, 1.98], "Y75": [2.8, 2.64, 10.13], "Y85": [9.14, 7.11, 0.24], "Y90": [5.51, 5.04, 10.39], "Y97": [5.16, 2.9, 7.57], "Y98": [8.51, 3.57, 10.09], "Y105": [0.24, 7.9, 9.38], "O106": [9.32, 5.66, 8.73]}}, {"charge": "0", "unpaired_electrons": 0, "carriers": "on or beside the defect", "lowest_of_the_charges_tried_at_fermi_levels": "above 0.88 eV and below 1.72 eV", "formation_energy_in_hse06_ev": 0.07, "formation_energy_in_r2scan_ev": 0.01, "bonds_of_the_added_O": "O at 1.47, Y at 2.28, Y at 2.32, Y at 2.35 Å", "O_atoms_that_moved_over_1.2_angstrom_and_may_have_moved_the_defect": 4, "new_bonds_between_anions": ["O14–O106 at 1.47 Å"], "other_minima": [{"uncorrected_energy_over_this_in_hse06_ev": 0.06, "unpaired_electrons": 0}], "unpaired_electrons_tried_in_either_method": [0, 2], "starts": {"HSE06": 3, "r²SCAN": 27}, "largest_force_ev_per_angstrom": 0.006, "relaxed_positions_of_atoms_that_moved_over_0.15_angstrom": {"O7": [10.15, 11.33, 8.9], "O9": [4.13, 4.13, 8.84], "O10": [5.19, 6.75, 9.0], "O11": [9.54, 2.93, 2.53], "O14": [10.71, 2.4, 8.44], "O20": [0.19, 3.68, 5.93], "O21": [4.22, 3.65, 11.45], "O22": [0.76, 6.44, 7.6], "O23": [4.64, 1.26, 8.91], "O26": [1.39, 2.37, 0.16], "O27": [5.93, 4.7, 6.6], "O32": [2.58, 1.87, 5.69], "O34": [1.56, 3.76, 8.59], "O35": [1.53, 0.72, 8.96], "O37": [12.05, 1.99, 2.98], "O43": [7.54, 2.8, 0.44], "O44": [10.43, 8.62, 10.7], "O54": [3.29, 2.3, 2.88], "O55": [11.3, 0.36, 6.27], "O59": [6.77, 3.41, 9.35], "O60": [-1.28, 5.7, 9.67], "O61": [0.43, 11.01, 2.93], "O62": [4.06, 0.65, 0.08], "Y64": [11.29, 4.55, 7.94], "Y65": [1.12, 1.98, 7.18], "Y69": [3.7, 4.27, 1.93], "Y71": [9.21, 0.93, 7.49], "Y75": [2.94, 2.6, 10.05], "Y78": [11.45, 3.46, 1.28], "Y79": [1.82, 3.38, 4.3], "Y81": [6.07, 1.56, 10.66], "Y85": [9.15, 7.15, 0.22], "Y90": [5.57, 5.06, 10.41], "Y97": [5.49, 2.95, 7.67], "Y98": [8.76, 3.92, 10.19], "O106": [9.47, 3.11, 8.1]}}, {"charge": "−1", "unpaired_electrons": 1, "carriers": "on or beside the defect", "formation_energy_in_hse06_ev": 1.92, "formation_energy_in_r2scan_ev": 0.86, "correction_included_in_hse06_ev": 0.02, "bonds_of_the_added_O": "Y at 2.33, Y at 2.33, Y at 2.35 Å", "O_atoms_that_moved_over_1.2_angstrom_and_may_have_moved_the_defect": 4, "atoms_with_most_spin": [{"atom": "O106", "spin": 0.67}, {"atom": "O14", "spin": 0.33, "from_the_added_atom_angstrom": 2.2, "bonds": "Y at 2.24, Y at 2.25, Y at 2.33, Y at 2.38 Å"}], "unpaired_electrons_tried_in_either_method": [1], "starts": {"HSE06": 1, "r²SCAN": 28}, "largest_force_ev_per_angstrom": 0.037, "relaxed_positions_of_atoms_that_moved_over_0.15_angstrom": {"O7": [10.13, 11.32, 8.89], "O9": [4.15, 4.14, 8.84], "O10": [5.28, 6.77, 9.01], "O11": [9.56, 2.95, 2.56], "O14": [10.86, 2.29, 8.52], "O20": [0.19, 3.65, 5.9], "O21": [4.19, 3.67, 11.45], "O23": [4.66, 1.27, 8.89], "O26": [1.39, 2.38, 0.15], "O27": [5.92, 4.71, 6.6], "O32": [2.55, 1.84, 5.66], "O34": [1.6, 3.77, 8.56], "O35": [1.6, 0.69, 8.97], "O37": [12.07, 1.97, 2.95], "O43": [7.51, 2.77, 0.49], "O44": [10.46, 8.59, 10.7], "O54": [3.3, 2.3, 2.87], "O55": [11.31, 0.35, 6.27], "O59": [6.72, 3.4, 9.42], "O60": [-1.27, 5.68, 9.7], "O61": [0.42, 11.0, 2.93], "O62": [4.08, 0.65, 0.07], "Y64": [11.21, 4.44, 7.95], "Y65": [1.13, 1.95, 7.22], "Y69": [3.69, 4.27, 1.93], "Y75": [2.95, 2.6, 10.04], "Y78": [11.45, 3.47, 1.28], "Y79": [1.81, 3.36, 4.3], "Y81": [6.07, 1.56, 10.69], "Y84": [9.9, 3.77, 4.59], "Y90": [5.57, 5.07, 10.42], "Y94": [2.8, 5.79, 8.45], "Y97": [5.54, 2.97, 7.69], "Y98": [8.76, 3.88, 10.09], "O106": [9.13, 3.41, 7.84]}}, {"charge": "−2", "unpaired_electrons": 0, "lowest_of_the_charges_tried_at_fermi_levels": "above 1.72 eV", "formation_energy_in_hse06_ev": 3.5, "formation_energy_in_r2scan_ev": 1.7, "correction_included_in_hse06_ev": 0.2, "bonds_of_the_added_O": "Y at 2.21, Y at 2.23, Y at 2.43, Y at 2.92 Å", "O_atoms_that_moved_over_1.2_angstrom_and_may_have_moved_the_defect": 4, "other_minima": [{"uncorrected_energy_over_this_in_hse06_ev": 0.12, "unpaired_electrons": 0}], "unpaired_electrons_tried_in_either_method": [0], "starts": {"HSE06": 2, "r²SCAN": 15}, "largest_force_ev_per_angstrom": 0.009, "relaxed_positions_of_atoms_that_moved_over_0.15_angstrom": {"O7": [10.12, 11.33, 8.88], "O9": [4.21, 4.17, 8.89], "O10": [5.45, 6.79, 9.03], "O11": [9.57, 2.9, 2.61], "O14": [10.96, 2.24, 8.58], "O20": [0.23, 3.61, 5.88], "O21": [4.28, 3.61, 11.46], "O23": [4.7, 1.34, 8.87], "O26": [1.42, 2.4, 0.14], "O27": [5.71, 4.76, 6.54], "O29": [8.05, 7.08, 6.56], "O31": [1.96, 6.67, 10.24], "O32": [2.57, 1.85, 5.63], "O34": [1.68, 3.74, 8.51], "O35": [1.66, 0.64, 8.95], "O37": [12.16, 1.94, 2.88], "O43": [7.52, 2.81, 0.5], "O44": [10.53, 8.52, 10.74], "O54": [3.36, 2.3, 2.85], "O55": [11.35, 0.37, 6.26], "O59": [6.81, 3.46, 9.38], "O60": [-1.27, 5.63, 9.71], "O61": [0.4, 10.99, 2.95], "O62": [4.08, 0.64, 0.04], "Y64": [11.19, 4.36, 7.96], "Y65": [1.18, 1.93, 7.23], "Y67": [10.91, 0.58, 4.04], "Y69": [3.69, 4.27, 1.91], "Y71": [9.35, 1.24, 7.48], "Y73": [2.85, 10.88, 10.12], "Y74": [8.86, 1.26, 1.23], "Y75": [2.99, 2.59, 10.03], "Y79": [1.79, 3.37, 4.28], "Y81": [6.07, 1.61, 10.71], "Y83": [8.44, 10.69, 10.27], "Y84": [9.7, 3.81, 5.07], "Y85": [9.17, 7.15, 0.24], "Y90": [5.62, 5.09, 10.44], "Y94": [2.79, 5.74, 8.42], "Y97": [5.6, 3.01, 7.68], "Y98": [8.8, 3.92, 10.1], "Y103": [7.55, 0.73, 4.65], "Y105": [0.07, 7.53, 9.42], "O106": [9.21, 3.65, 7.22]}}]}